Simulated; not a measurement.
{"formula": "KMgMnCl5", "space_group": "C2/c", "property": "refractive index and optical absorption", "method": {"name": "r²SCAN+U+rVV10 by independent particles, moved to HSE06's gap, without excitons, local fields, phonons or spin–orbit coupling", "program": "dft", "known_error": "We have no test on magnets, and in our tests on 54 other crystals with direct gaps over 1.2 eV, it missed the refractive index measured below the gap by 3% on average."}, "notes": ["In a magnet one shift for all transitions is crude, and those within an ion's own shell, which colour many such crystals, are missing.", "The onsets share the error of HSE06's gap. We have no test on such salts of divalent manganese, and in our tests on ten ionic halides without moments, to which it gave 4 to 6 eV, HSE06 was 1.1 to 2.6 eV narrower than the measured band gap.", "The remaining notes are on the crystal's structure and ground state.", "In our tests on five chlorides and bromides, the gap in r²SCAN with a U was up to 1.5 eV too narrow.", "r²SCAN+U+rVV10 can choose the wrong magnetic order, or give one to a crystal that really has none."], "values": {"refractive_index_at_long_wavelengths": 1.67, "electronic_permittivity": 2.77, "refractive_index_at_589_nm": 1.69, "refractive_index_at_589_nm_by_polarisation": {"along a": 1.67, "along b": 1.69, "perpendicular to the ab plane": 1.7}, "birefringence_at_long_wavelengths": 0.022, "birefringence_at_589_nm": 0.024, "abbe_number": 45, "onset_of_direct_absorption_at_1_per_μm_eV": 5.91, "onset_above_band_gap_eV": 0.18, "onset_of_direct_absorption_at_10_per_μm_eV": 6.59, "direct_absorption_at_589_nm_per_μm": 0, "efficiency_of_an_ideal_solar_cell_0.5_μm_thick_by_direct_absorption_percent": 0.0}, "structure": {"cell": {"a": 8.431, "b": 11.52, "c": 9.111, "beta": 110.84}, "sites": [["K", "4e", 0, 0.3413, 0.25], ["Mg", "4a", 0, 0, 0], ["Mn", "4e", 0, 0.6846, 0.25], ["Cl", "4e", 0, 0.0717, 0.25], ["Cl", "8f", 0.1159, 0.198, 0.6017], ["Cl", "8f", 0.1914, 0.4345, 0.9473]], "relaxed_in": "r²SCAN+U+rVV10 (U = 1.7 eV on Mn)", "starting_structure": "a calculated one from the Alexandria database"}, "ground_state": {"method": "r²SCAN+U+rVV10", "program": "dft", "energy_above_hull_meV_per_atom": 52, "magnetic_order": "antiferromagnetic"}, "notes_on_the_results": {"notes": ["Every transition is moved up by 0.80 eV, which makes the least direct gap 5.73 eV, as in HSE06. That is also its band gap.", "The transition across r²SCAN+U+rVV10's least direct gap is weak: its Kane energy 2|p|²/m is 0.38 eV, as a mean over polarisations. That is summed over the 2 transitions within about 0.03 eV of the lowest. The first transition at that point whose mean Kane energy is 1 eV or more lies 0.24 eV higher.", "Some polarisation reaches 1 per μm at 5.76 eV, and at 5.95 eV all of them do, a spread of 0.19 eV. The first polarisation lies at 33° from a and the last along b, 90° apart. In between, the strongest absorption falls back to 1.3 per μm, at 5.88 eV.", "Up to 13 eV, the mean ε₂, smoothed by 0.1 eV, has peaks of 2.1 at 7.2 eV and 4.2 at 10.9 eV."]}, "run_times": {"this_property": ["HSE06 single point with band energies (32 atoms, 8 k-points, bands at 4 k-points, spin-polarised): 75 s on 32 vCPUs (Intel Xeon).", "r²SCAN+U+rVV10 single point with independent-particle optics (32 atoms, 48 k-points, 24-point k-mesh for the optics, 307 bands, k·p interpolation between the k-points, spin-polarised): 6.6 min on 16 vCPUs (Intel Xeon).", "r²SCAN+U+rVV10 single point with independent-particle optics (32 atoms, 48 k-points, 1 k-point for the optics, 104 empty bands, spin-polarised): 94 s on 16 vCPUs (Intel Xeon).", "Together these used 2.8 vCPU-hours."]}}